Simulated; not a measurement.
{"formula": "SrY2S4", "space_group": "Fd-3m", "property": "refractive index and optical absorption", "method": {"name": "r²SCAN+rVV10 by independent particles, moved to HSE06's gap, without excitons, local fields, phonons or spin–orbit coupling", "program": "dft", "known_error": "In our tests on 54 crystals with direct gaps over 1.2 eV, it missed the refractive index measured below the gap by 3% on average, while Abbe numbers were about a quarter too high, and absorption near the edge was often only half the measured."}, "notes": ["The onsets share the error of HSE06's gap. In our tests on 150 semiconductors to which it gave 1 to 4 eV, HSE06 missed the measured gap by 0.3 eV on average, and was up to about 1 eV too narrow in ionic ones.", "The remaining notes are on the crystal's structure and ground state.", "The gap in r²SCAN+rVV10 is typically 20 to 30% too narrow, by our tests."], "caution": "The crystal's structure or ground state is in some doubt; see the notes after the results.", "values": {"refractive_index_at_long_wavelengths": 2.15, "electronic_permittivity": 4.64, "refractive_index_at_589_nm": 2.25, "abbe_number": 17, "onset_of_direct_absorption_at_1_per_μm_eV": 3.81, "onset_above_band_gap_eV": 0.3, "onset_of_direct_absorption_at_10_per_μm_eV": 4.05, "direct_absorption_at_589_nm_per_μm": 0, "efficiency_of_an_ideal_solar_cell_0.5_μm_thick_by_direct_absorption_percent": 0.4}, "structure": {"origin_choice": 2, "cell": {"a": 11.644}, "sites": [["Sr", "8a", 0.125, 0.125, 0.125], ["Y", "16d", 0.5, 0.5, 0.5], ["S", "32e", 0.2646, 0.2646, 0.2646]], "relaxed_in": "r²SCAN+rVV10", "starting_structure": "a calculated one from the Open Quantum Materials Database"}, "ground_state": {"method": "r²SCAN+rVV10", "program": "dft", "energy_above_hull_meV_per_atom": 107, "magnetic_order": "none"}, "notes_on_the_results": {"notes": ["Every transition is moved up by 0.64 eV, which makes the least direct gap 3.61 eV, as in HSE06. The band gap in HSE06 is 3.51 eV, and without phonons nothing is absorbed between the two.", "The transition across r²SCAN+rVV10's least direct gap, at Γ, is weak: its Kane energy 2|p|²/m is 0.16 eV, as a mean over polarisations. Several states lie at each end, and the Kane energy is summed over those at one end. The first transition at that point whose mean Kane energy is 1 eV or more lies 0.39 eV higher.", "Up to 11 eV, the mean ε₂, smoothed by 0.1 eV, has peaks of 3.9 at 4.5 eV, 7.6 at 5.9 eV and 7.4 at 7.7 eV.", "The remaining notes are on the crystal's structure and ground state.", "The crystal lies 107 meV per atom above another structure of this formula, one from the Materials Project in space group Pnma."]}, "run_times": {"this_property": ["HSE06 single point with band energies (14 atoms, 3×3×3 k-mesh, bands at 3 k-points): 24 s on 16 vCPUs (Intel Xeon).", "r²SCAN+rVV10 single point with independent-particle optics (14 atoms, 4×4×4 k-mesh, 157 bands, k·p interpolation between the k-points): 30 s on 4 vCPUs (Intel Xeon).", "r²SCAN+rVV10 single point with independent-particle optics (14 atoms, 4×4×4 k-mesh, 1 k-point for the optics, 61 empty bands): 18 s on 4 vCPUs (Intel Xeon).", "Together these used 9.6 vCPU-minutes."]}}